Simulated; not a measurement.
{"formula": "Pd6SnTe", "space_group": "P4/mmm", "property": "Mössbauer parameters", "of": {"nucleus": "119Sn"}, "method": {"name": "r²SCAN", "program": "dft", "known_error": "In our tests its isomer shifts missed 27 measured ones by 0.12 mm/s on average, and its splittings were typically a quarter off, and too large for tin(II)."}, "notes": ["The parameters are for atoms at rest. Velocities are for the γ ray of 23.87 keV. The splitting has the sign of eQVzz, for the excited level's tabulated quadrupole moment Q of −132 mb (Stone, IAEA, INDC(NDS)-0833, 2021).", "The isomer shift is against CaSnO₃ or SnO₂, from the density at the nucleus by a straight line that is fitted to the measured shifts of 27 sites. How well it ranks similar crystals hasn't been tested.", "Spin–orbit coupling is left out, which can move the gradients at and beside Sn and Te. In our tests it moved some heavy elements' by next to nothing, and Bi's in Bi₂Se₃ by over half."], "values": {"sites": {"Sn": {"isomer_shift_mm_per_s": 1.64, "quadrupole_splitting_mm_per_s": 0.2, "Vzz_1e21_V_per_m2": -2.43, "asymmetry": 0, "Vzz_axis": "along c"}}}, "structure": {"cell": {"a": 4.027, "c": 8.102}, "sites": [["Pd", "1a", 0, 0, 0], ["Pd", "1b", 0, 0, 0.5], ["Pd", "4i", 0, 0.5, 0.2428], ["Sn", "1c", 0.5, 0.5, 0], ["Te", "1d", 0.5, 0.5, 0.5]], "relaxed_in": "r²SCAN", "starting_structure": "a calculated one from the Alexandria database"}, "ground_state": {"method": "r²SCAN", "program": "dft", "energy_above_hull_meV_per_atom": 65, "magnetic_order": "none"}, "notes_on_the_results": {"notes": ["By Löwdin's projections, Sn's valence shell holds 1.41 s and 2.47 p electrons, of which the p orbital along the axis of Vzz holds 0.85 electrons, and the two across it 0.81 each on average. These counts move charge from anions to cations, so they compare only between sites with like neighbours, and to about 0.03 electron. In our tests an imbalance of under 0.2 electron followed the gradient poorly. In a few test crystals an s electron was worth about +3.6 mm/s of shift, and a p electron −0.4."]}, "run_times": {"this_property": ["r²SCAN single point with electric field gradients (8 atoms, 2,800 k-points): 15 s on 16 vCPUs (AMD EPYC).", "r²SCAN single point with electric field gradients (8 atoms, 1,440 k-points): 36 s on 4 vCPUs (AMD EPYC).", "r²SCAN single point (8 atoms, 648 k-points): 29 s on 4 vCPUs (AMD EPYC).", "Together these used 8.3 vCPU-minutes."]}}